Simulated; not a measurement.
{"formula": "NaPu3Cl8", "space_group": "R-3m", "property": "magnetic ground state among collinear orders", "method": {"name": "r²SCAN+rVV10", "program": "dft", "known_error": "On compounds of Ce, Yb and the actinides in our tests, it told rightly whether a magnet has a net moment or is an antiferromagnet in 29 of 41, and gave moments to 30 of 43 that have no magnetic order."}, "notes": ["The moments are spins alone, and a site's is that within a sphere whose radius is about 0.4 of its atom's shortest bond.", "The values with spin–orbit coupling rest on a further run, with no atom moved and the spins started along c. All the others leave it out. A small change in an actinide's spin doesn't show that the coupling matters little.", "The polarisation is averaged over about 0.1 eV.", "A partly filled 5f shell has several states in r²SCAN, and a calculation can end in one that is up to 0.1 eV per atom above the lowest, with another gap and another ranking of the magnetic orders. In our tests, r²SCAN's volumes for metals with moments on plutonium ran from 6% too small to 10% too large. In our tests, r²SCAN put plutonium's dihalides, Pu₂Cl₅ and Pu₂Br₅ 50 to 150 meV per atom below mixtures of the metal and the trihalide. That is doubtful, since a study of the phase diagram of Pu and PuCl₃ found no lower chloride (Los Alamos report LADC-5728).", "The moments on plutonium are the spins alone, without the orbital moment, which opposes the spin and is usually as large or larger. The real moments on plutonium, and their order, may be quite different, and in many such metals they vanish. With five 5f electrons plutonium's real moment is about 1 μB at most, and with six it is zero, so a larger spin here doesn't mean a larger real moment.", "Without a U, r²SCAN+rVV10 can turn an insulating oxide or halide with moments into a metal.", "r²SCAN+rVV10 can give a metal moments that are too large, or that the real one lacks, and can choose the wrong order."], "caution": "Some of these results are doubtful; see the notes after them.", "structure": {"cell": {"a": 9.57, "c": 11.778}, "sites": [["Na", "3a", 0, 0, 0], ["Pu", "9e", 0.5, 0, 0], ["Cl", "6c", 0, 0, 0.2515], ["Cl", "18h", 0.1664, 0.8336, 0.5827]], "relaxed_in": "r²SCAN+rVV10", "starting_structure": "a calculated one from the Alexandria database"}, "values": {"magnetic_order": "ferromagnetic", "kind_of_order_is_decided_in_this_method": true, "net_moment_μB_per_formula_unit": 17.0, "magnetisation_T": 0.64, "site_moments_μB": {"Pu": 5.31}, "spin_polarisation_at_fermi_level_percent": 100, "whole_band_gap_of_the_insulating_spin_eV": 5.36, "with_spin_orbit": {"sizes_of_spin_moments_μB": {"Pu": 5.15}, "net_spin_moment_μB_per_formula_unit": 16.6}, "without_it_on_the_same_k_points": {"sizes_of_spin_moments_μB": {"Pu": 5.3}, "net_spin_moment_μB_per_formula_unit": 17.0}, "list_of_orders": [{"order": "parallel spins", "energy_meV_per_magnetic_atom": 0}, {"order": "spins opposed in 1/3 of the Pu–Pu pairs at 4.79 Å, 2/3 at 4.80 Å and 2/3 at 6.78 Å", "energy_meV_per_magnetic_atom": 4.9}, {"order": "spins opposed in none of the Pu–Pu pairs at 4.79 Å, all at 4.80 Å and all at 6.78 Å", "energy_meV_per_magnetic_atom": 6.8}, {"order": "spins opposed in 2/3 of the Pu–Pu pairs at 4.79 Å, 1/3 at 4.80 Å and all at 6.78 Å", "energy_meV_per_magnetic_atom": 7.4}]}, "ground_state": {"method": "r²SCAN+rVV10", "program": "dft", "energy_above_hull_meV_per_atom": 20}, "notes_on_the_results": {"notes": ["By their coarse meshes of k-points, the list's energies can be several meV off.", "The crystal's relaxation moved far from the starting structure.", "The crystal's structure is within 0.1 Å of space group Pm-3m.", "The crystal's strongest bonds, judged by their lengths, formed layers before its relaxation, and now form a three-dimensional network.", "This is the lowest state found from 11 collinear starts. The list's distances and energies, per Pu, are from rougher runs with fewer k-points, on the structure relaxed from parallel spins. With the two compared states relaxed and with the full k-points, the best other state lies 8.6 meV per Pu higher. The list leaves out further states, from +9.8 up.", "The ground state's Fermi level lies less than 0.1 eV below a gap of about 0.6 eV, with 1 hole between them for every 12 atoms. It is a half-metal, with its gap in the minority spin. DFT can miss strong correlation in the 5f bands of plutonium, so the real states at the Fermi level may be quite different."]}}